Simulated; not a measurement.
{"material": "monolayer MoSe₂ on W(100)", "family": "contacts to monolayer semiconductors", "design": {"channel": "MoSe2", "contact": "W", "face": "(100)"}, "system": "monolayer MoSe₂ on W(100)", "channel": "MoSe₂", "contact": "W", "contact_structure": "bcc", "contact_face": "(100)", "method": "One unstrained sheet on a slab of the contact, relaxed in r²SCAN+rVV10 by our DFT code, with 0.1 eV of Gaussian smearing, from a structure that the learned potential PET-MAD had chosen and relaxed. The free sheet's HSE06 band edges, with spin–orbit shifts from r²SCAN in VASP, are placed by the electrostatic potential at the sheet's innermost atoms. The values are the cells' weighted mean.", "check_against_measurements": {"summary": "Against published spectra of 18 monolayers on clean conductors (such as those of Bruix et al.), hole barriers were 0.20 eV off (root mean square, and 0.64 at worst), and the change from one channel to another 0.13 eV off, while three monolayer transistors' electron barriers (Xing et al. and Liu et al.) were 0.16 to 0.63 eV under the calculated ones. The change from one contact to another is much less sure: in those spectra it was 0.23 eV off, no better than predicting no change (0.20), and in devices, mostly of thicker flakes that were calculated as one sheet, it was 0.34 eV off against 0.42, a gain that rests on one laboratory's series, with only 5 of 14 large calculated changes measured at half their size or more. One more measured contact gave no result, as its relaxation didn't settle. A later comparison, with one spectrum each of MoSSe, WSSe, PtTe₂, phosphorene, arsenene and PbI₂ (such as that of Sakano et al.), was worse: their hole barriers were 0.38 eV off (0.73 for phosphorene), and a change of channel 0.41 eV, against 0.73 for predicting none. Beyond those, only the dichalcogenides of Mo and W, PtSe₂, InSe and GaSe were compared. The other properties, the metallic compounds and most of the other contacts weren't.", "properties": {"electron barrier": {"bar": "missed, with an error of 0.23 eV in a change of contact in spectra, against 0.20 for predicting no change, though it met the bar in devices and, over all the spectra, for a change of channel", "least_change_taken_as_resolved": "0.45 eV"}, "hole barrier": {"bar": "missed, with an error of 0.23 eV in a change of contact in spectra, against 0.20 for predicting no change, though it met the bar in devices and, over all the spectra, for a change of channel", "least_change_taken_as_resolved": "0.45 eV"}}, "failed": {"a barrier's change between two contacts, against spectra": "an error in a change of 0.23 eV, against a bar of 0.40 and 0.20 for predicting no change, though it beat that against devices"}}, "limits": "This is an ideal, clean and static contact to an undoped sheet, unlike a metal that is evaporated straight onto one. The free sheet's edges are moved rigidly, which leaves out the contact's screening of the gap and the mixing of their states. Barriers read from transistors can be far lower. Only pure Fe, Co and Ni have spin, and no charge density wave is looked for, though a contact's free top layer can relax into one. The sheet can shift one thin slab's work function by up to about 0.3 eV.", "caution": "Some of these results are doubtful; see the notes after them.", "definitions": "The electron barrier is the sheet's conduction edge less the Fermi level, and the hole barrier the Fermi level less its valence edge. The spacing is between the two facing planes of atoms. The work of separation parts the two without letting either relax.", "free_sheet": {"structure": "2H", "lattice_A": [3.304, 3.304], "ionisation_energy_eV": 5.622, "electron_affinity_eV": 3.817}, "values": {"electron_barrier_eV": 0.819, "hole_barrier_eV": 0.986, "work_function_of_slab_underside_eV": 4.207, "vacuum_level_change_on_adding_sheet_eV": 0.314, "rigid_work_of_separation_J_per_m2": 2.418, "spacing_between_outer_planes_A": 2.246}, "cells": [{"contact_thickness": "6 planes", "contact_strains": [0.0262, -0.0125], "area_A2": 141.78, "weight": 0.5, "values": {"electron_barrier_eV": 0.818, "hole_barrier_eV": 0.987, "work_function_of_slab_underside_eV": 4.216, "vacuum_level_change_on_adding_sheet_eV": 0.302, "rigid_work_of_separation_J_per_m2": 2.422, "spacing_between_outer_planes_A": 2.244}, "largest_force_eV_per_A": 0.025, "structure_from_learned_potential": {"cell_A": [[-4.955, -8.583, 0.0], [11.563, -8.583, 0.0], [0.0, 0.0, 27.376]], "symbols": ["Mo", "Se", "Se", "Mo", "Se", "Se", "Mo", "Se", "Se", "Mo", "Se", "Se", "Mo", "Se", "Se", "Mo", "Se", "Se", "Mo", "Se", "Se", "Mo", "Se", "Se", "Mo", "Se", "Se", "Mo", "Se", "Se", "Mo", "Se", "Se", "Mo", "Se", "Se", "Mo", "Se", "Se", "Mo", "Se", "Se", "Mo", "Se", "Se", "W", "W", "W", "W", "W", "W", "W", "W", "W", "W", "W", "W", "W", "W", "W", "W", "W", "W", "W", "W", "W", "W", "W", "W", "W", "W", "W", "W", "W", "W", "W", "W", "W", "W", "W", "W", "W", "W", "W", "W", "W", "W", "W", "W", "W", "W", "W", "W", "W", "W", "W", "W", "W", "W", "W", "W", "W", "W", "W", "W", "W", "W", "W", "W", "W", "W", "W", "W", "W", "W", "W", "W", "W", "W", "W", "W", "W", "W", "W", "W", "W", "W", "W", "W"], "positions_A": [[-0.276, -11.685, 18.682], [-0.265, -9.769, 20.308], [-0.199, -9.848, 16.878], [-1.871, -8.838, 18.609], [-1.891, -6.938, 20.276], [-1.848, -6.875, 16.993], [-3.556, -5.978, 18.64], [-3.576, -4.127, 20.351], [-3.645, -4.028, 16.907], [4.729, -14.74, 18.684], [4.644, -12.771, 20.311], [4.604, -12.782, 17.086], [2.963, -11.72, 18.693], [3.005, -9.845, 20.376], [3.05, -9.921, 16.886], [1.427, -8.894, 18.665], [1.402, -6.962, 20.322], [1.45, -6.933, 17.058], [-0.225, -5.942, 18.664], [-0.29, -4.046, 20.327], [-0.314, -3.981, 17.027], [-1.986, -3.138, 18.695], [-1.856, -1.231, 20.265], [-1.945, -1.245, 16.089], [6.324, -11.787, 18.693], [6.319, -9.881, 20.349], [6.296, -9.933, 16.993], [4.641, -8.931, 18.705], [4.715, -7.014, 20.371], [4.726, -7.015, 17.067], [3.091, -6.012, 18.711], [3.011, -4.057, 20.331], [3.023, -4.085, 17.073], [1.352, -3.061, 18.671], [1.42, -1.156, 20.283], [1.44, -1.209, 16.853], [-0.204, -0.247, 18.631], [-0.187, 1.579, 20.318], [-0.217, 1.664, 16.871], [7.976, -8.968, 18.706], [8.024, -7.072, 20.354], [8.022, -7.094, 17.047], [6.373, -6.076, 18.716], [6.3, -4.124, 20.353], [6.304, -4.17, 17.068], [-1.848, -9.286, 14.742], [-1.238, -6.182, 14.609], [-0.592, -3.083, 14.619], [-0.04, -0.055, 14.759], [1.405, -9.814, 14.688], [1.931, -6.774, 14.589], [2.626, -3.733, 14.602], [4.066, -13.414, 14.635], [4.648, -10.32, 14.681], [5.16, -7.309, 14.594], [5.847, -4.272, 14.595], [7.181, -14.109, 14.674], [7.825, -11.033, 14.64], [8.385, -7.928, 14.631], [-3.074, -7.36, 13.232], [9.093, -12.872, 13.201], [9.683, -9.804, 13.15], [5.297, -15.325, 13.218], [0.105, -7.988, 13.219], [0.712, -4.924, 13.181], [1.293, -1.847, 13.202], [2.733, -11.628, 13.222], [3.315, -8.584, 13.201], [3.892, -5.515, 13.181], [-0.48, -11.03, 13.213], [5.897, -12.261, 13.219], [6.508, -9.187, 13.193], [7.076, -6.106, 13.187], [7.197, -14.101, 11.537], [7.787, -11.036, 11.537], [8.377, -7.97, 11.537], [4.012, -13.488, 11.537], [-1.18, -6.131, 11.537], [-0.59, -3.065, 11.537], [6.607, -17.166, 11.537], [1.416, -9.809, 11.537], [2.006, -6.744, 11.537], [2.596, -3.678, 11.537], [-1.77, -9.196, 11.537], [4.602, -10.422, 11.537], [5.192, -7.357, 11.537], [0.826, -12.875, 11.537], [5.899, -12.262, 10.045], [6.489, -9.196, 10.045], [7.079, -6.131, 10.045], [2.714, -11.649, 10.045], [9.085, -12.875, 10.045], [9.675, -9.809, 10.045], [5.31, -15.327, 10.045], [0.118, -7.97, 10.045], [0.708, -4.905, 10.045], [1.298, -1.839, 10.045], [-3.068, -7.357, 10.045], [3.304, -8.583, 10.045], [3.894, -5.518, 10.045], [-0.472, -11.036, 10.045], [4.602, -10.422, 8.366], [5.192, -7.357, 8.366], [5.781, -4.292, 8.366], [1.416, -9.809, 8.366], [7.787, -11.036, 8.366], [8.377, -7.97, 8.366], [4.012, -13.488, 8.366], [-1.18, -6.131, 8.366], [-0.59, -3.065, 8.366], [0.0, 0.0, 8.366], [7.197, -14.101, 8.366], [2.006, -6.744, 8.366], [2.596, -3.678, 8.366], [-1.77, -9.196, 8.366], [3.304, -8.583, 7.0], [3.894, -5.518, 7.0], [-0.472, -11.036, 7.0], [0.118, -7.97, 7.0], [6.489, -9.196, 7.0], [7.079, -6.131, 7.0], [2.714, -11.649, 7.0], [9.085, -12.875, 7.0], [9.675, -9.809, 7.0], [5.31, -15.327, 7.0], [5.899, -12.262, 7.0], [0.708, -4.905, 7.0], [1.298, -1.839, 7.0], [-3.068, -7.357, 7.0]]}, "structure_after_dft": {"cell_A": [[-4.955, -8.583, 0.0], [11.563, -8.583, 0.0], [0.0, 0.0, 27.376]], "symbols": ["Mo", "Se", "Se", "Mo", "Se", "Se", "Mo", "Se", "Se", "Mo", "Se", "Se", "Mo", "Se", "Se", "Mo", "Se", "Se", "Mo", "Se", "Se", "Mo", "Se", "Se", "Mo", "Se", "Se", "Mo", "Se", "Se", "Mo", "Se", "Se", "Mo", "Se", "Se", "Mo", "Se", "Se", "Mo", "Se", "Se", "Mo", "Se", "Se", "W", "W", "W", "W", "W", "W", "W", "W", "W", "W", "W", "W", "W", "W", "W", "W", "W", "W", "W", "W", "W", "W", "W", "W", "W", "W", "W", "W", "W", "W", "W", "W", "W", "W", "W", "W", "W", "W", "W", "W", "W", "W", "W", "W", "W", "W", "W", "W", "W", "W", "W", "W", "W", "W", "W", "W", "W", "W", "W", "W", "W", "W", "W", "W", "W", "W", "W", "W", "W", "W", "W", "W", "W", "W", "W", "W", "W", "W", "W", "W", "W", "W", "W", "W"], "positions_A": [[-0.29, -11.761, 18.676], [-0.284, -9.815, 20.248], [-0.179, -9.959, 16.839], [-1.866, -8.878, 18.524], [-1.904, -6.982, 20.183], [-1.873, -6.939, 16.887], [-3.568, -6.032, 18.551], [-3.587, -4.187, 20.282], [-3.672, -3.999, 16.858], [4.72, -14.747, 18.667], [4.639, -12.826, 20.324], [4.597, -12.809, 17.021], [2.974, -11.81, 18.698], [2.981, -9.889, 20.322], [3.071, -9.994, 16.916], [1.399, -8.926, 18.604], [1.357, -7.002, 20.268], [1.457, -6.967, 16.993], [-0.248, -6.004, 18.581], [-0.322, -4.084, 20.228], [-0.378, -3.963, 16.989], [-2.075, -3.059, 18.673], [-1.839, -1.264, 20.347], [-1.946, -1.269, 15.972], [6.272, -11.822, 18.673], [6.308, -9.935, 20.354], [6.297, -9.989, 16.905], [4.66, -8.998, 18.69], [4.684, -7.07, 20.344], [4.735, -7.065, 17.058], [3.062, -6.051, 18.688], [2.979, -4.111, 20.312], [3.025, -4.128, 17.027], [1.369, -3.092, 18.624], [1.425, -1.191, 20.216], [1.412, -1.257, 16.8], [-0.268, -0.327, 18.604], [-0.187, 1.539, 20.25], [-0.271, 1.624, 16.842], [8.006, -9.144, 18.717], [8.016, -7.152, 20.319], [8.009, -7.198, 17.06], [6.358, -6.129, 18.72], [6.288, -4.191, 20.352], [6.315, -4.233, 17.049], [-1.881, -9.259, 14.783], [-1.174, -6.129, 14.598], [-0.612, -3.095, 14.593], [-0.006, -0.062, 14.771], [1.404, -9.83, 14.674], [1.945, -6.748, 14.563], [2.644, -3.734, 14.58], [4.042, -13.461, 14.616], [4.629, -10.352, 14.662], [5.15, -7.297, 14.59], [5.852, -4.276, 14.587], [7.145, -14.125, 14.681], [7.814, -11.053, 14.615], [8.385, -7.94, 14.614], [-3.077, -7.358, 13.219], [9.089, -12.889, 13.178], [9.68, -9.804, 13.15], [5.3, -15.318, 13.2], [0.103, -7.975, 13.212], [0.734, -4.915, 13.166], [1.307, -1.854, 13.198], [2.725, -11.638, 13.202], [3.319, -8.574, 13.194], [3.903, -5.512, 13.173], [-0.48, -11.027, 13.208], [5.886, -12.266, 13.197], [6.491, -9.181, 13.192], [7.069, -6.114, 13.182], [7.197, -14.101, 11.562], [7.787, -11.036, 11.562], [8.377, -7.97, 11.562], [4.012, -13.488, 11.562], [-1.18, -6.131, 11.562], [-0.59, -3.065, 11.562], [6.607, -17.166, 11.562], [1.416, -9.809, 11.562], [2.006, -6.744, 11.562], [2.596, -3.678, 11.562], [-1.77, -9.196, 11.562], [4.602, -10.422, 11.562], [5.192, -7.357, 11.562], [0.826, -12.875, 11.562], [5.899, -12.262, 10.053], [6.489, -9.196, 10.053], [7.079, -6.131, 10.053], [2.714, -11.649, 10.053], [9.085, -12.875, 10.053], [9.675, -9.809, 10.053], [5.31, -15.327, 10.053], [0.118, -7.97, 10.053], [0.708, -4.905, 10.053], [1.298, -1.839, 10.053], [-3.068, -7.357, 10.053], [3.304, -8.583, 10.053], [3.894, -5.518, 10.053], [-0.472, -11.036, 10.053], [4.602, -10.422, 8.415], [5.192, -7.357, 8.415], [5.781, -4.292, 8.415], [1.416, -9.809, 8.415], [7.787, -11.036, 8.415], [8.377, -7.97, 8.415], [4.012, -13.488, 8.415], [-1.18, -6.131, 8.415], [-0.59, -3.065, 8.415], [0.0, 0.0, 8.415], [7.197, -14.101, 8.415], [2.006, -6.744, 8.415], [2.596, -3.678, 8.415], [-1.77, -9.196, 8.415], [3.304, -8.583, 7.044], [3.894, -5.518, 7.044], [-0.472, -11.036, 7.044], [0.118, -7.97, 7.044], [6.489, -9.196, 7.044], [7.079, -6.131, 7.044], [2.714, -11.649, 7.044], [9.085, -12.875, 7.044], [9.675, -9.809, 7.044], [5.31, -15.327, 7.044], [5.899, -12.262, 7.044], [0.708, -4.905, 7.044], [1.298, -1.839, 7.044], [-3.068, -7.357, 7.044]]}}, {"contact_thickness": "7 planes", "contact_strains": [0.0262, -0.0125], "area_A2": 141.78, "weight": 0.5, "values": {"electron_barrier_eV": 0.821, "hole_barrier_eV": 0.984, "work_function_of_slab_underside_eV": 4.198, "vacuum_level_change_on_adding_sheet_eV": 0.326, "rigid_work_of_separation_J_per_m2": 2.415, "spacing_between_outer_planes_A": 2.248}, "largest_force_eV_per_A": 0.035, "structure_from_learned_potential": {"cell_A": [[-4.955, -8.583, 0.0], [11.563, -8.583, 0.0], [0.0, 0.0, 28.95]], "symbols": ["Mo", "Se", "Se", "Mo", "Se", "Se", "Mo", "Se", "Se", "Mo", "Se", "Se", "Mo", "Se", "Se", "Mo", "Se", "Se", "Mo", "Se", "Se", "Mo", "Se", "Se", "Mo", "Se", "Se", "Mo", "Se", "Se", "Mo", "Se", "Se", "Mo", "Se", "Se", "Mo", "Se", "Se", "Mo", "Se", "Se", "Mo", "Se", "Se", "W", "W", "W", "W", "W", "W", "W", "W", "W", "W", "W", "W", "W", "W", "W", "W", "W", "W", "W", "W", "W", "W", "W", "W", "W", "W", "W", "W", "W", "W", "W", "W", "W", "W", "W", "W", "W", "W", "W", "W", "W", "W", "W", "W", "W", "W", "W", "W", "W", "W", "W", "W", "W", "W", "W", "W", "W", "W", "W", "W", "W", "W", "W", "W", "W", "W", "W", "W", "W", "W", "W", "W", "W", "W", "W", "W", "W", "W", "W", "W", "W", "W", "W", "W", "W", "W", "W", "W", "W", "W", "W", "W", "W", "W", "W", "W", "W", "W"], "positions_A": [[-0.28, -11.696, 20.257], [-0.271, -9.779, 21.878], [-0.201, -9.864, 18.445], [-1.876, -8.852, 20.175], [-1.898, -6.954, 21.844], [-1.854, -6.891, 18.557], [-3.559, -5.992, 20.208], [-3.58, -4.139, 21.917], [-3.65, -4.039, 18.47], [4.728, -14.751, 20.254], [4.642, -12.78, 21.88], [4.598, -12.791, 18.659], [2.959, -11.727, 20.266], [3.002, -9.853, 21.95], [3.047, -9.932, 18.451], [1.423, -8.907, 20.237], [1.395, -6.975, 21.893], [1.447, -6.946, 18.632], [-0.233, -5.956, 20.234], [-0.296, -4.06, 21.896], [-0.318, -3.998, 18.593], [-1.989, -3.153, 20.26], [-1.859, -1.242, 21.826], [-1.95, -1.249, 17.676], [6.32, -11.797, 20.259], [6.318, -9.891, 21.914], [6.292, -9.946, 18.548], [4.636, -8.942, 20.276], [4.711, -7.026, 21.944], [4.721, -7.022, 18.642], [3.086, -6.023, 20.286], [3.005, -4.067, 21.905], [3.022, -4.098, 18.646], [1.346, -3.077, 20.241], [1.414, -1.168, 21.846], [1.435, -1.228, 18.41], [-0.208, -0.256, 20.194], [-0.19, 1.565, 21.886], [-0.221, 1.659, 18.434], [7.972, -8.979, 20.269], [8.022, -7.086, 21.923], [8.016, -7.098, 18.618], [6.37, -6.085, 20.291], [6.298, -4.134, 21.928], [6.302, -4.18, 18.643], [-1.854, -9.289, 16.33], [-1.235, -6.18, 16.187], [-0.594, -3.076, 16.199], [-0.04, -0.065, 16.35], [1.404, -9.817, 16.268], [1.929, -6.775, 16.169], [2.628, -3.732, 16.184], [4.065, -13.414, 16.214], [4.653, -10.314, 16.266], [5.157, -7.312, 16.176], [5.849, -4.274, 16.175], [7.181, -14.111, 16.254], [7.82, -11.029, 16.225], [8.39, -7.931, 16.21], [-3.075, -7.359, 14.792], [9.093, -12.871, 14.763], [9.683, -9.804, 14.715], [5.297, -15.325, 14.778], [0.105, -7.986, 14.779], [0.713, -4.922, 14.742], [1.293, -1.846, 14.761], [2.733, -11.629, 14.781], [3.314, -8.583, 14.76], [3.892, -5.514, 14.742], [-0.48, -11.029, 14.773], [5.898, -12.26, 14.779], [6.509, -9.186, 14.752], [7.076, -6.106, 14.747], [7.197, -14.101, 13.14], [7.787, -11.036, 13.14], [8.377, -7.97, 13.14], [4.012, -13.488, 13.14], [-1.18, -6.131, 13.14], [-0.59, -3.065, 13.14], [6.607, -17.166, 13.14], [1.416, -9.809, 13.14], [2.006, -6.744, 13.14], [2.596, -3.678, 13.14], [-1.77, -9.196, 13.14], [4.602, -10.422, 13.14], [5.192, -7.357, 13.14], [0.826, -12.875, 13.14], [5.899, -12.262, 11.578], [6.489, -9.196, 11.578], [7.079, -6.131, 11.578], [2.714, -11.649, 11.578], [9.085, -12.875, 11.578], [9.675, -9.809, 11.578], [5.31, -15.327, 11.578], [0.118, -7.97, 11.578], [0.708, -4.905, 11.578], [1.298, -1.839, 11.578], [-3.068, -7.357, 11.578], [3.304, -8.583, 11.578], [3.894, -5.518, 11.578], [-0.472, -11.036, 11.578], [4.602, -10.422, 10.028], [5.192, -7.357, 10.028], [5.781, -4.292, 10.028], [1.416, -9.809, 10.028], [7.787, -11.036, 10.028], [8.377, -7.97, 10.028], [4.012, -13.488, 10.028], [-1.18, -6.131, 10.028], [-0.59, -3.065, 10.028], [0.0, 0.0, 10.028], [7.197, -14.101, 10.028], [2.006, -6.744, 10.028], [2.596, -3.678, 10.028], [-1.77, -9.196, 10.028], [3.304, -8.583, 8.383], [3.894, -5.518, 8.383], [-0.472, -11.036, 8.383], [0.118, -7.97, 8.383], [6.489, -9.196, 8.383], [7.079, -6.131, 8.383], [2.714, -11.649, 8.383], [9.085, -12.875, 8.383], [9.675, -9.809, 8.383], [5.31, -15.327, 8.383], [5.899, -12.262, 8.383], [0.708, -4.905, 8.383], [1.298, -1.839, 8.383], [-3.068, -7.357, 8.383], [2.006, -6.744, 7.0], [2.596, -3.678, 7.0], [-1.77, -9.196, 7.0], [-1.18, -6.131, 7.0], [5.192, -7.357, 7.0], [0.826, -12.875, 7.0], [1.416, -9.809, 7.0], [7.787, -11.036, 7.0], [8.377, -7.97, 7.0], [4.012, -13.488, 7.0], [4.602, -10.422, 7.0], [-0.59, -3.065, 7.0], [6.607, -17.166, 7.0], [7.197, -14.101, 7.0]]}, "structure_after_dft": {"cell_A": [[-4.955, -8.583, 0.0], [11.563, -8.583, 0.0], [0.0, 0.0, 28.95]], "symbols": ["Mo", "Se", "Se", "Mo", "Se", "Se", "Mo", "Se", "Se", "Mo", "Se", "Se", "Mo", "Se", "Se", "Mo", "Se", "Se", "Mo", "Se", "Se", "Mo", "Se", "Se", "Mo", "Se", "Se", "Mo", "Se", "Se", "Mo", "Se", "Se", "Mo", "Se", "Se", "Mo", "Se", "Se", "Mo", "Se", "Se", "Mo", "Se", "Se", "W", "W", "W", "W", "W", "W", "W", "W", "W", "W", "W", "W", "W", "W", "W", "W", "W", "W", "W", "W", "W", "W", "W", "W", "W", "W", "W", "W", "W", "W", "W", "W", "W", "W", "W", "W", "W", "W", "W", "W", "W", "W", "W", "W", "W", "W", "W", "W", "W", "W", "W", "W", "W", "W", "W", "W", "W", "W", "W", "W", "W", "W", "W", "W", "W", "W", "W", "W", "W", "W", "W", "W", "W", "W", "W", "W", "W", "W", "W", "W", "W", "W", "W", "W", "W", "W", "W", "W", "W", "W", "W", "W", "W", "W", "W", "W", "W", "W"], "positions_A": [[-0.273, -11.74, 20.255], [-0.274, -9.799, 21.833], [-0.17, -9.93, 18.422], [-1.855, -8.863, 20.106], [-1.892, -6.964, 21.767], [-1.863, -6.915, 18.476], [-3.562, -6.017, 20.135], [-3.576, -4.166, 21.856], [-3.666, -3.998, 18.432], [4.732, -14.735, 20.249], [4.653, -12.813, 21.903], [4.606, -12.805, 18.598], [2.988, -11.798, 20.278], [2.995, -9.877, 21.904], [3.073, -9.974, 18.494], [1.409, -8.909, 20.193], [1.369, -6.983, 21.855], [1.465, -6.952, 18.581], [-0.235, -5.98, 20.168], [-0.313, -4.058, 21.809], [-0.361, -3.951, 18.563], [-2.062, -3.04, 20.245], [-1.825, -1.248, 21.922], [-1.95, -1.26, 17.569], [6.279, -11.813, 20.242], [6.323, -9.921, 21.919], [6.296, -9.974, 18.475], [4.667, -8.98, 20.267], [4.697, -7.058, 21.925], [4.74, -7.05, 18.634], [3.075, -6.036, 20.271], [2.995, -4.092, 21.89], [3.042, -4.117, 18.608], [1.382, -3.073, 20.204], [1.442, -1.176, 21.801], [1.422, -1.244, 18.379], [-0.247, -0.31, 20.189], [-0.175, 1.553, 21.836], [-0.264, 1.633, 18.425], [8.026, -9.129, 20.284], [8.025, -7.143, 21.893], [8.014, -7.179, 18.633], [6.364, -6.115, 20.299], [6.301, -4.176, 21.931], [6.327, -4.22, 18.628], [-1.876, -9.268, 16.346], [-1.17, -6.133, 16.169], [-0.62, -3.09, 16.171], [-0.001, -0.067, 16.347], [1.447, -9.836, 16.243], [1.929, -6.76, 16.144], [2.649, -3.74, 16.162], [4.06, -13.45, 16.193], [4.603, -10.34, 16.236], [5.161, -7.293, 16.168], [5.852, -4.266, 16.169], [7.134, -14.111, 16.249], [7.825, -11.051, 16.187], [8.387, -7.935, 16.194], [-3.079, -7.363, 14.774], [9.09, -12.891, 14.736], [9.679, -9.803, 14.709], [5.3, -15.319, 14.756], [0.102, -7.98, 14.765], [0.73, -4.916, 14.723], [1.306, -1.854, 14.753], [2.727, -11.64, 14.752], [3.314, -8.571, 14.746], [3.898, -5.514, 14.73], [-0.479, -11.03, 14.764], [5.889, -12.264, 14.75], [6.486, -9.179, 14.748], [7.07, -6.112, 14.738], [7.197, -14.101, 13.144], [7.787, -11.036, 13.144], [8.377, -7.97, 13.144], [4.012, -13.488, 13.144], [-1.18, -6.131, 13.144], [-0.59, -3.065, 13.144], [6.607, -17.166, 13.144], [1.416, -9.809, 13.144], [2.006, -6.744, 13.144], [2.596, -3.678, 13.144], [-1.77, -9.196, 13.144], [4.602, -10.422, 13.144], [5.192, -7.357, 13.144], [0.826, -12.875, 13.144], [5.899, -12.262, 11.591], [6.489, -9.196, 11.591], [7.079, -6.131, 11.591], [2.714, -11.649, 11.591], [9.085, -12.875, 11.591], [9.675, -9.809, 11.591], [5.31, -15.327, 11.591], [0.118, -7.97, 11.591], [0.708, -4.905, 11.591], [1.298, -1.839, 11.591], [-3.068, -7.357, 11.591], [3.304, -8.583, 11.591], [3.894, -5.518, 11.591], [-0.472, -11.036, 11.591], [4.602, -10.422, 10.031], [5.192, -7.357, 10.031], [5.781, -4.292, 10.031], [1.416, -9.809, 10.031], [7.787, -11.036, 10.031], [8.377, -7.97, 10.031], [4.012, -13.488, 10.031], [-1.18, -6.131, 10.031], [-0.59, -3.065, 10.031], [0.0, 0.0, 10.031], [7.197, -14.101, 10.031], [2.006, -6.744, 10.031], [2.596, -3.678, 10.031], [-1.77, -9.196, 10.031], [3.304, -8.583, 8.421], [3.894, -5.518, 8.421], [-0.472, -11.036, 8.421], [0.118, -7.97, 8.421], [6.489, -9.196, 8.421], [7.079, -6.131, 8.421], [2.714, -11.649, 8.421], [9.085, -12.875, 8.421], [9.675, -9.809, 8.421], [5.31, -15.327, 8.421], [5.899, -12.262, 8.421], [0.708, -4.905, 8.421], [1.298, -1.839, 8.421], [-3.068, -7.357, 8.421], [2.006, -6.744, 7.039], [2.596, -3.678, 7.039], [-1.77, -9.196, 7.039], [-1.18, -6.131, 7.039], [5.192, -7.357, 7.039], [0.826, -12.875, 7.039], [1.416, -9.809, 7.039], [7.787, -11.036, 7.039], [8.377, -7.97, 7.039], [4.012, -13.488, 7.039], [4.602, -10.422, 7.039], [-0.59, -3.065, 7.039], [6.607, -17.166, 7.039], [7.197, -14.101, 7.039]]}}], "notes_on_the_results": {"notes": ["in the first cell, the atoms of the sheet's lowest plane lie from 1.33 to 2.42 Å over the contact's top plane, and the barriers are means over places that differ by up to 0.45 eV", "in the second cell, the atoms of the sheet's lowest plane lie from 1.36 to 2.42 Å over the contact's top plane, and the barriers are means over places that differ by up to 0.47 eV", "a bond in the sheet has changed by over 10%, so the barriers only say where the free sheet's edges would lie"]}, "run_times": ["starting structure from the learned potential PET-MAD, 2 runs (129 to 143 atoms): 68 to 69 s each on 16 vCPUs (AMD EPYC, Intel Xeon).", "r²SCAN+rVV10 relaxation in our DFT code, 2 runs (129 to 143 atoms): 891 to 1,213 s each on 60 vCPUs (AMD EPYC).", "r²SCAN+rVV10 single point in our DFT code, 2 runs (129 to 143 atoms): 211 to 1,263 s each on 60 vCPUs (AMD EPYC, Intel Xeon).", "r²SCAN+rVV10 single points on the whole and its two parts in our DFT code, 2 runs (129 to 143 atoms): 203 to 396 s each on 60 vCPUs (AMD EPYC)."]}